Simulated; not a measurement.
{"formula": "PbSe2", "space_group": "Pa-3", "property": "point defect", "of": {"defect": "As on Se's site"}, "method": {"name": "r²SCAN+rVV10 supercell at one k-point, searched from several starting structures in PBEsol, corrected for its size, and set against HSE06's band edges", "program": "VASP 6.6.1, with our DFT code for the band edges and the permittivity, and pydefect 0.10.1 for the correction", "known_error": "Twenty-four acceptors' levels were 0.26 eV from measured ones on average, and mostly too deep; formation energies were 0.5 eV off for Schottky and Frenkel pairs, nearly all in halides, and a like calculation of neutral oxygen vacancies was 0.8 eV off."}, "notes": ["Charges from +1 to −3 were calculated, in a supercell of 48 atoms whose images lie 12.4 Å apart. There, at one mean-value k-point, away from Γ, VASP relaxed 16 defect structures with PBEsol, and then, with r²SCAN+rVV10, the best at each charge that the defect held. A relaxation stops, often at its first step in the second functional, once it is predicted to gain under 4 meV more in the first or 8 meV in the second, and that gain is counted. One that runs out of steps may have up to 50 meV left. The size correction (after Kumagai and Oba) uses a static permittivity of 24.", "Only the nearest neighbours are listed, so longer bonds may be left out.", "The remaining notes are on the crystal's structure and ground state.", "The ground state's two gaps alone don't show whether spin–orbit coupling has inverted the bands.", "Without spin–orbit coupling, the gap in r²SCAN+rVV10 of a compound of Pb, Bi or Po can be far wider than the real one, as it is in PbTe and Bi₂Te₃.", "With spin–orbit coupling a gap in r²SCAN+rVV10 is usually too narrow, unless the bands are inverted, so it needn't be nearer the real one than the gap without."], "caution": "Some of these results are doubtful; see the notes after them.", "structure": {"cell": {"a": 7.179}, "sites": [["Pb", "4a", 0, 0, 0], ["Se", "8c", 0.4048, 0.4048, 0.4048]], "relaxed_in": "r²SCAN+rVV10", "starting_structure": "a calculated one from the Open Quantum Materials Database"}, "values": {"host_band_gap_eV": 0.92, "stable_charges": [0, -1, -2, -3], "transition_levels": [{"charges": "0/-1", "above_valence_band_eV": 0.01, "below_conduction_band_eV": 0.91, "kind": "shallow acceptor"}, {"charges": "-1/-2", "above_valence_band_eV": 0.04, "below_conduction_band_eV": 0.88}, {"charges": "-2/-3", "above_valence_band_eV": 0.06, "below_conduction_band_eV": 0.86, "kind": "shallow acceptor"}], "formation_energy_with_fermi_level_at_valence_band_top_eV": {"0": null, "-1": null, "-2": null, "-3": null}, "formation_energy_with_fermi_level_in_mid_gap_eV": null, "growth_for_these_energies": {"favours_the_defect": "most", "chemical_potentials_from_elements_at_0_K_eV": {"As": -0.34, "Se": 0.0}, "in_equilibrium_with": ["the phases into which the crystal would decompose, in its place", "elemental Se", "solid As₂Se₃ from the Materials Project"]}}, "ground_state": {"method": "r²SCAN+rVV10", "program": "our DFT code", "energy_above_hull_meV_per_atom": 67, "magnetic_order": "none"}, "notes_on_the_results": {"notes": ["Aligned by the mean electrostatic potential, HSE06's valence-band top lies 0.11 eV below r²SCAN+rVV10's, and its conduction-band bottom 0.26 eV above r²SCAN+rVV10's, whose gap is 0.54 eV with the supercell's settings. These values leave out spin–orbit coupling, which narrows the ground state's gap by 0.44 eV. Unless it is said below, a deep level stays put while those edges move, so its depth changes by that edge's shift.", "The level (0/−1) is shallow: no deeper state of its hole was found by a search that began in PBEsol, and a hydrogen-like model with a calculated band mass of 0.27 free-electron masses binds it by under 0.01 eV. The level (−2/−3) is shallow: no deeper state of its hole was found by a search that began in PBEsol, and a hydrogen-like model with a calculated band mass of 0.27 free-electron masses binds it by roughly 0.055 eV.", "At a charge of −1, it has 1 Se at 2.40 Å, where Se had 1 Se at 2.37 Å. At a charge of −3, it has 1 Se at 2.41 Å and 1 Pb at 2.82 Å, where Se had 1 Se at 2.37 Å, and lies 0.4 Å off the site, and one Se atom has moved 1.2 Å towards the defect's site.", "These energies put the crystal 67 meV per atom above its competing phases of other formulas, so it is taken as level with them, which narrows the chemical potentials' range or fixes them.", "At a charge of −3 at least one starting structure didn't settle, or rearranged the whole cell, and is left out.", "Where this defect's charge is −3, an atom has left its site, or a carrier lies some way off, so the defect has no clear centre. The size correction's point charge is then put at whichever of several places, among the defect's parts, makes the correction largest. One point charge describes so extended a defect only roughly, so that energy and its levels are less sure.", "With the Fermi level near enough to the conduction-band bottom its energy may be below zero, and if so it would form until it had pushed the Fermi level back. No growth is in equilibrium with so unstable a crystal. Its own atoms' chemical potentials are on average 0.07 eV higher than those that are used, and one element's may be many times that, which would shift the formation energies, but not the levels.", "At one or more charges, the potentials at the distant atoms, on which the correction for the supercell's size is aligned, disagree among themselves. So that correction is unusually uncertain there, and the values that it's likeliest to spoil aren't given.", "The remaining notes are on the crystal's structure and ground state.", "Another structure of this formula, one from the Materials Project in space group I4/mcm, lies 37 meV per atom below the crystal."]}, "run_times": {"this_property": ["Our DFT code, r²SCAN single point, 2 runs (12 atoms): 8 s (32 k-points) and 10 s (108 k-points) on 4 vCPUs (AMD EPYC).", "Our DFT code, r²SCAN single point with band energies, 3 runs (12 atoms, 54 k-points): from 10 s (bands at 7 k-points) to 17 s (bands at 36 k-points) on 4 vCPUs (AMD EPYC), summing to 40 s.", "Our DFT code, HSE06 single point with band energies (12 atoms, 54 k-points, bands at 2 k-points): 82 s on 16 vCPUs (AMD EPYC).", "Our DFT code, r²SCAN single point with band energies (12 atoms, 54 k-points, bands at 4 k-points): 8 s on 4 vCPUs (AMD EPYC).", "Our DFT code, r²SCAN DFPT Γ-point phonons, permittivity and Born charges with their ground state (12 atoms, 54 k-points, 6×6×6 k-mesh for the density and further k-points of its own for the field's response): 64 s on 16 vCPUs (AMD EPYC).", "pydefect, finite-size charge corrections, 17 runs: 2 to 3 s each on 4 vCPUs, summing to 41 s.", "Its runs, timed or not, include those on the perfect crystal, and any on an element, but not those behind its hull of competing phases."]}}